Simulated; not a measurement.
{"formula": "Ni5Sn", "space_group": "C2/m", "property": "magnetic ground state among collinear orders", "method": {"name": "r²SCAN", "program": "dft", "known_error": "On metals of V to Ni other than oxides and halides in our tests, it told rightly whether a magnet has a net moment or is an antiferromagnet in 82 of 96, made strong magnets' net moments 14% too large on average, and gave moments to 13 of 22 that have no magnetic order. Its competing phases and elements may have used any of our builds. Put on one zero, their energies agreed within 0.13 meV per atom in nine of ten, but about one magnetic run in fifty ended in another state."}, "notes": ["The moments are spins alone, and a site's is that within a sphere whose radius is about 0.4 of its atom's shortest bond.", "A label such as Ni1 counts that element's sites, in the structure's order.", "The values with spin–orbit coupling rest on a further run, with no atom moved and the spins started along c. All the others leave it out.", "Moments that are too large can reverse the polarisation's sign, as they do in iron.", "In our tests r²SCAN made most magnetic metals' net moments too large, a few by over half. A weak moment can be several times too large, and even a large one may not be real."], "caution": "Some of these results are doubtful; see the notes after them.", "values": {"magnetic_order": "ferromagnetic", "kind_of_order_is_decided_in_this_method": false, "net_moment_μB_per_formula_unit": 1.74, "magnetisation_T": 0.28, "site_moments_μB": {"Ni1": 0.5, "Ni2": 0.49, "Ni3": 0.24}, "spin_polarisation_at_fermi_level_percent": -61, "with_spin_orbit": {"sizes_of_spin_moments_μB": {"Ni": {"from": 0.19, "to": 0.45}}, "net_spin_moment_μB_per_formula_unit": 1.5}, "without_it_on_the_same_k_points": {"sizes_of_spin_moments_μB": {"Ni": {"from": 0.2, "to": 0.45}}, "net_spin_moment_μB_per_formula_unit": 1.52}, "list_of_orders": [{"order": "parallel spins", "energy_meV_per_magnetic_atom": 0}, {"order": "spins opposed in none of the Ni2–Ni2 pairs at 2.47 Å, all of the Ni3–Ni3 pairs at 2.69 Å, none of the Ni1–Ni3 pairs at 3.53 Å and all of the Ni2–Ni2 pairs at 3.83 Å", "energy_meV_per_magnetic_atom": 3.8}, {"order": "spins opposed in half of the Ni2–Ni2 pairs at 2.47 Å and all at 3.83 Å (0.3 μB on only 3/5 of the Ni)", "energy_meV_per_magnetic_atom": 21}]}, "structure": {"cell": {"a": 7.985, "b": 3.63, "c": 5.163, "beta": 107.4}, "sites": [["Ni", "2a", 0, 0, 0], ["Ni", "4i", 0.3273, 0, 0.1513], ["Ni", "4i", 0.3355, 0, 0.6839], ["Sn", "2c", 0, 0, 0.5]], "relaxed_in": "r²SCAN", "starting_structure": "a calculated one from the Open Quantum Materials Database"}, "ground_state": {"method": "r²SCAN", "program": "dft", "energy_above_hull_meV_per_atom": 56}, "notes_on_the_results": {"notes": ["By their coarse meshes of k-points, the list's energies can be several meV off.", "The polarisation is averaged over about 0.1 eV, and is negative since it favours the minority spin.", "The magnetic order is undecided, since the lowest states are too close to rank with confidence. One of them has opposed spins and no net moment, and the values are for another. DFT often gives a metal weak moments that the real one lacks, so this one's may not be real.", "This is the lowest state found from 26 collinear starts. The list's distances and energies, per magnetic atom, are from rougher runs with fewer k-points, on the structure relaxed from parallel spins. With the two compared states relaxed and with the full k-points, the best other state lies 3.0 meV per magnetic atom higher. The list leaves out further states, from +21 up. The atoms that count as magnetic here are 3/5 of the Ni."]}}